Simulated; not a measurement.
{"formula": "PoBr", "space_group": "C2/m", "property": "refractive index and optical absorption", "method": {"name": "r²SCAN+rVV10 by independent particles, moved to HSE06's gap, without excitons, local fields, phonons or spin–orbit coupling", "program": "dft", "known_error": "In our test on PbTe, whose gap spin–orbit coupling nearly closes, this method falsely made it a solar cell of 28% efficiency."}, "notes": ["Local fields would lower the index and the absorption most for light polarised perpendicular to its chains. If p, d or f levels of Po form a band edge, spin–orbit coupling mixes them, which can brighten a weak or forbidden transition, though not one that parity forbids, and can shrink the spread between polarisations.", "The onsets share the error of HSE06's gap. We have no test against measurement on compounds of Po or At, and in our tests on 56 of Tl, Pb or Bi, HSE06 without spin–orbit coupling missed the measured gap by 0.5 eV on average, and was usually too wide.", "Coordinates of k are in the reciprocal axes of the conventional cell.", "The remaining notes are on the crystal's structure and ground state.", "Nearly all the compounds of Po from which the hull is built are copies of like elements' compounds, so a missing competing phase is likelier than usual.", "The ground state's two gaps alone don't show whether spin–orbit coupling has inverted the bands.", "Without spin–orbit coupling, the gap in r²SCAN+rVV10 of a compound of Pb, Bi or Po can be far wider than the real one, as it is in PbTe and Bi₂Te₃.", "With spin–orbit coupling a gap in r²SCAN+rVV10 is usually too narrow, unless the bands are inverted, so it needn't be nearer the real one than the gap without."], "caution": "Some of these results are doubtful; see the notes after them.", "structure": {"cell": {"a": 14.548, "b": 4.265, "c": 11.089, "beta": 126.48}, "sites": [["Po", "4i", 0.0745, 0, 0.344], ["Po", "4i", 0.298, 0, 0.7002], ["Br", "4i", 0.1083, 0, 0.9459], ["Br", "4i", 0.3586, 0, 0.3171]], "relaxed_in": "r²SCAN+rVV10", "starting_structure": "a guess, made by putting other elements into another crystal's structure, with its cell estimated from like compounds, by learned potentials and a fit to DFT's volumes"}, "values": {"refractive_index_at_long_wavelengths": 3.37, "electronic_permittivity": 11.3, "refractive_index_at_589_nm": 4.46, "refractive_index_at_589_nm_by_polarisation": {"at 9° from c": 3.82, "nearly perpendicular to the bc plane": 4.66, "along b": 4.83}, "birefringence_at_long_wavelengths": 0.469, "birefringence_at_589_nm": 1.009, "abbe_number": null, "onset_of_direct_absorption_at_1_per_μm_eV": 1.67, "onset_above_band_gap_eV": 0.68, "onset_of_direct_absorption_at_10_per_μm_eV": 2.12, "direct_absorption_at_589_nm_per_μm": 9.7, "efficiency_of_an_ideal_solar_cell_0.5_μm_thick_by_direct_absorption_percent": 17.6}, "ground_state": {"method": "r²SCAN+rVV10", "program": "dft", "energy_above_hull_meV_per_atom": 18, "magnetic_order": "none"}, "notes_on_the_results": {"notes": ["Spin–orbit coupling takes much of HSE06's least direct gap, so this spectrum, which lacks it, may be far from the real one.", "Every transition is moved up by 0.35 eV, which makes the least direct gap 1.14 eV, as in HSE06. The band gap in HSE06 is 1.00 eV, and without phonons nothing is absorbed between the two.", "The transition across r²SCAN+rVV10's least direct gap, at the zone-boundary point k = (1, 0, 0), is forbidden or nearly so: its Kane energy 2|p|²/m is under 0.01 eV. The first transition at that point whose mean Kane energy is 1 eV or more lies 0.75 eV higher.", "Direct absorption that is under 1 per μm, but can still matter in a thick piece, begins at the least direct gap of 1.14 eV.", "Some polarisation reaches 1 per μm at 1.61 eV, and at 1.77 eV all of them do, a spread of 0.16 eV. The first polarisation lies along b and the last at 5° from c, 90° apart.", "Up to 8 eV, the mean ε₂, smoothed by 0.1 eV, has a peak of 27 at 3.2 eV.", "Light of 589 nm lies above the direct gap, so the index there is the real part of a complex one, which we haven't tested and which can change fast with the wavelength. The mean index rises by 0.7814 from 656 to 486 nm, for an Abbe number of 4.4, which doesn't count, since the crystal absorbs at or near those wavelengths.", "Sunlight (AM1.5G) offers 48.4 mA/cm² above the band gap of 1.00 eV, of which a film 500 nm thick on a mirror, with no reflection at its front, absorbs 27.7 by direct transitions. With only the radiative loss of a perfect absorber with that gap, a film's efficiency would be 17.6%.", "Spin–orbit coupling, which is left out, narrows the least direct gap by 0.47 eV, and may move the onsets by as much. The absorption at 589 nm could then be much stronger. A solar cell's efficiency could be far from this one.", "Spin–orbit coupling may invert these bands, which would make this spectrum's edge false."]}, "run_times": {"this_property": ["HSE06 single point with band energies (8 atoms, 81 k-points, bands at 4 k-points): 23 s on 16 vCPUs (AMD EPYC).", "r²SCAN+rVV10 single point with independent-particle optics, 2 runs (8 atoms, 120 k-points): 53 s (1 k-point for the optics, 14 empty bands) and 17 min (48 empty bands, k·p interpolation between the k-points) on 4 vCPUs (Intel Xeon).", "Together these used 76 vCPU-minutes."]}}